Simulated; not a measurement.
{"series": "HF splitting across Si–CH₃ in amorphous films", "what_changes": "the film", "about": "These values are gathered from the members' own records, and the series may have further members that aren't given here. A pair of members is compared in the methods that have both. The methods disagree on it if two put it in opposite orders, each by more than any stated margin, and it's otherwise too close to tell if one is within that margin. Signs are counted likewise. A percentage is null where the mean size is within the margin. Agreement between methods doesn't show that they're right.", "quantities": [{"quantity": "the lowest top over the free gas, in eV", "methods_and_checks": ["Plane-wave PAW DFT in VASP 6.6.1, at Γ, in periodic amorphous cells with no surface, which a learned potential quenched or annealed and DFT relaxed. The learned potential PET-MAD searched the bonds, and r²SCAN+rVV10 repeated a few. The other methods are single points at its structures. A molecule H–Y splits across a bond M–X, to give M–Y and X–H. It reacts, with no second one to help it, and energies have no zero-point term. A top is a path's highest saddle, and its barrier counts from the lowest minimum found before it, inside the film. A lowest value is among the few bonds that DFT repeated, and a typical one is a mean over about three near the potential's median. Energies over the free gas include the strain of making room in a cell of fixed volume, which a surface would spare, and which can outweigh the bonds' own energies in a dense film or for a large molecule. At a metal, Y usually ends among several cations, of which M is only one and needn't be the nearest, so a film's different bonds can give much the same products. In a silicate X may have no second Si, so that the reaction there cuts no bridge between two Si. These reactions missed our thin check against measurements: the lowest energies of reaction were about 1.1 eV (530%) too low, the measured ones lay between our lowest and typical ones, and one of three orders was wrong. In small molecules all four functionals put such tops about 0.2 eV (15%) under CCSD(T)'s, so their agreement doesn't bound the error. A typical value is also unsure by about 0.2 eV (11 to 27%), from the choice of bonds. In films with a metal, a harder search moved values by up to 0.4 eV (about half their size), and a large molecule's typical ones by far more."], "members": [{"member": "hydrogenated amorphous silicon carbide (SiC:H) with 42% H", "r²SCAN+rVV10": 1.1, "r²SCAN": 1.26, "rev-vdW-DF2": 1.08, "PBE0-D3(BJ)": 1.26}, {"member": "hydrogenated amorphous silicon carbonitride (SiCN:H) with 39% H", "r²SCAN+rVV10": 1.01, "r²SCAN": 1.16, "rev-vdW-DF2": 1.01, "PBE0-D3(BJ)": 1.18}, {"member": "organosilicate glass (SiCOH) with one methyl group to each Si", "r²SCAN+rVV10": 1.22, "r²SCAN": 1.35, "rev-vdW-DF2": 1.23, "PBE0-D3(BJ)": 1.43}, {"member": "organosilicate glass (SiCOH) with one methyl group to three Si", "r²SCAN+rVV10": 1.22, "r²SCAN": 1.34, "rev-vdW-DF2": 1.27, "PBE0-D3(BJ)": 1.38}, {"member": "organosilicate glass (SiCOH) with two methyl groups to three Si", "r²SCAN+rVV10": 1.24, "r²SCAN": 1.4, "rev-vdW-DF2": 1.29, "PBE0-D3(BJ)": 1.45}, {"member": "porous organosilicate glass (SiCOH) with two methyl groups to three Si", "r²SCAN+rVV10": 1.25, "r²SCAN": 1.37, "rev-vdW-DF2": 1.27, "PBE0-D3(BJ)": 1.46}], "agreement": {"margin": 0.1, "all methods": {"on_each_member's_sign": {"agree": 6, "disagree": 0}, "on_each_pair's_order": {"agree": 6, "disagree": 0, "too_close_to_tell": 9}}, "r²SCAN against r²SCAN+rVV10": {"on_each_member's_sign": {"agree": 6, "disagree": 0}, "on_each_pair's_order": {"agree": 6, "disagree": 0, "too_close_to_tell": 9}, "mean_difference": 0.14, "mean_absolute_difference_as_percent_of_the_mean_size": 11.9, "mean_absolute_difference_in_changes_between_members_as_percent_of_their_mean_size": 21.0}, "rev-vdW-DF2 against r²SCAN+rVV10": {"on_each_member's_sign": {"agree": 6, "disagree": 0}, "on_each_pair's_order": {"agree": 8, "disagree": 0, "too_close_to_tell": 7}, "mean_difference": 0.0183, "mean_absolute_difference_as_percent_of_the_mean_size": 2.1, "mean_absolute_difference_in_changes_between_members_as_percent_of_their_mean_size": 31.5}, "PBE0-D3(BJ) against r²SCAN+rVV10": {"on_each_member's_sign": {"agree": 6, "disagree": 0}, "on_each_pair's_order": {"agree": 8, "disagree": 0, "too_close_to_tell": 7}, "mean_difference": 0.187, "mean_absolute_difference_as_percent_of_the_mean_size": 15.9, "mean_absolute_difference_in_changes_between_members_as_percent_of_their_mean_size": 27.2}}}, {"quantity": "the barrier at the bond with the lowest top, in eV", "methods_and_checks": ["Plane-wave PAW DFT in VASP 6.6.1, at Γ, in periodic amorphous cells with no surface, which a learned potential quenched or annealed and DFT relaxed. The learned potential PET-MAD searched the bonds, and r²SCAN+rVV10 repeated a few. The other methods are single points at its structures. A molecule H–Y splits across a bond M–X, to give M–Y and X–H. It reacts, with no second one to help it, and energies have no zero-point term. A top is a path's highest saddle, and its barrier counts from the lowest minimum found before it, inside the film. A lowest value is among the few bonds that DFT repeated, and a typical one is a mean over about three near the potential's median. Energies over the free gas include the strain of making room in a cell of fixed volume, which a surface would spare, and which can outweigh the bonds' own energies in a dense film or for a large molecule. At a metal, Y usually ends among several cations, of which M is only one and needn't be the nearest, so a film's different bonds can give much the same products. In a silicate X may have no second Si, so that the reaction there cuts no bridge between two Si. These reactions missed our thin check against measurements: the lowest energies of reaction were about 1.1 eV (530%) too low, the measured ones lay between our lowest and typical ones, and one of three orders was wrong. In small molecules all four functionals put such tops about 0.2 eV (15%) under CCSD(T)'s, so their agreement doesn't bound the error. A typical value is also unsure by about 0.2 eV (11 to 27%), from the choice of bonds. In films with a metal, a harder search moved values by up to 0.4 eV (about half their size), and a large molecule's typical ones by far more."], "members": [{"member": "hydrogenated amorphous silicon carbide (SiC:H) with 42% H", "r²SCAN+rVV10": 1.6, "r²SCAN": 1.59, "rev-vdW-DF2": 1.5, "PBE0-D3(BJ)": 1.64}, {"member": "hydrogenated amorphous silicon carbonitride (SiCN:H) with 39% H", "r²SCAN+rVV10": 1.79, "r²SCAN": 1.78, "rev-vdW-DF2": 1.7, "PBE0-D3(BJ)": 1.85}, {"member": "organosilicate glass (SiCOH) with one methyl group to each Si", "r²SCAN+rVV10": 1.75, "r²SCAN": 1.75, "rev-vdW-DF2": 1.72, "PBE0-D3(BJ)": 1.88}, {"member": "organosilicate glass (SiCOH) with one methyl group to three Si", "r²SCAN+rVV10": 1.64, "r²SCAN": 1.65, "rev-vdW-DF2": 1.64, "PBE0-D3(BJ)": 1.73}, {"member": "organosilicate glass (SiCOH) with two methyl groups to three Si", "r²SCAN+rVV10": 1.71, "r²SCAN": 1.73, "rev-vdW-DF2": 1.67, "PBE0-D3(BJ)": 1.81}, {"member": "porous organosilicate glass (SiCOH) with two methyl groups to three Si", "r²SCAN+rVV10": 1.71, "r²SCAN": 1.76, "rev-vdW-DF2": 1.72, "PBE0-D3(BJ)": 1.88}], "agreement": {"margin": 0.1, "all methods": {"on_each_member's_sign": {"agree": 6, "disagree": 0}, "on_each_pair's_order": {"agree": 4, "disagree": 0, "too_close_to_tell": 11}}, "r²SCAN against r²SCAN+rVV10": {"on_each_member's_sign": {"agree": 6, "disagree": 0}, "on_each_pair's_order": {"agree": 5, "disagree": 0, "too_close_to_tell": 10}, "mean_difference": 0.01, "mean_absolute_difference_as_percent_of_the_mean_size": 1.0, "mean_absolute_difference_in_changes_between_members_as_percent_of_their_mean_size": null}, "rev-vdW-DF2 against r²SCAN+rVV10": {"on_each_member's_sign": {"agree": 6, "disagree": 0}, "on_each_pair's_order": {"agree": 4, "disagree": 0, "too_close_to_tell": 11}, "mean_difference": -0.0417, "mean_absolute_difference_as_percent_of_the_mean_size": 2.6, "mean_absolute_difference_in_changes_between_members_as_percent_of_their_mean_size": null}, "PBE0-D3(BJ) against r²SCAN+rVV10": {"on_each_member's_sign": {"agree": 6, "disagree": 0}, "on_each_pair's_order": {"agree": 6, "disagree": 0, "too_close_to_tell": 9}, "mean_difference": 0.0983, "mean_absolute_difference_as_percent_of_the_mean_size": 5.8, "mean_absolute_difference_in_changes_between_members_as_percent_of_their_mean_size": null}}}, {"quantity": "the lowest energy of reaction, in eV", "methods_and_checks": ["Plane-wave PAW DFT in VASP 6.6.1, at Γ, in periodic amorphous cells with no surface, which a learned potential quenched or annealed and DFT relaxed. The learned potential PET-MAD searched the bonds, and r²SCAN+rVV10 repeated a few. The other methods are single points at its structures. A molecule H–Y splits across a bond M–X, to give M–Y and X–H. It reacts, with no second one to help it, and energies have no zero-point term. A top is a path's highest saddle, and its barrier counts from the lowest minimum found before it, inside the film. A lowest value is among the few bonds that DFT repeated, and a typical one is a mean over about three near the potential's median. Energies over the free gas include the strain of making room in a cell of fixed volume, which a surface would spare, and which can outweigh the bonds' own energies in a dense film or for a large molecule. At a metal, Y usually ends among several cations, of which M is only one and needn't be the nearest, so a film's different bonds can give much the same products. In a silicate X may have no second Si, so that the reaction there cuts no bridge between two Si. These reactions missed our thin check against measurements: the lowest energies of reaction were about 1.1 eV (530%) too low, the measured ones lay between our lowest and typical ones, and one of three orders was wrong. In small molecules all four functionals put such tops about 0.2 eV (15%) under CCSD(T)'s, so their agreement doesn't bound the error. A typical value is also unsure by about 0.2 eV (11 to 27%), from the choice of bonds. In films with a metal, a harder search moved values by up to 0.4 eV (about half their size), and a large molecule's typical ones by far more."], "members": [{"member": "hydrogenated amorphous silicon carbide (SiC:H) with 42% H", "r²SCAN+rVV10": -1.87, "r²SCAN": -2.02, "rev-vdW-DF2": -1.72, "PBE0-D3(BJ)": -1.68}, {"member": "hydrogenated amorphous silicon carbonitride (SiCN:H) with 39% H", "r²SCAN+rVV10": -2.21, "r²SCAN": -2.37, "rev-vdW-DF2": -2.09, "PBE0-D3(BJ)": -1.95}, {"member": "organosilicate glass (SiCOH) with one methyl group to each Si", "r²SCAN+rVV10": -1.73, "r²SCAN": -1.86, "rev-vdW-DF2": -1.6, "PBE0-D3(BJ)": -1.55}, {"member": "organosilicate glass (SiCOH) with one methyl group to three Si", "r²SCAN+rVV10": -1.66, "r²SCAN": -1.77, "rev-vdW-DF2": -1.5, "PBE0-D3(BJ)": -1.48}, {"member": "organosilicate glass (SiCOH) with two methyl groups to three Si", "r²SCAN+rVV10": -1.73, "r²SCAN": -1.86, "rev-vdW-DF2": -1.59, "PBE0-D3(BJ)": -1.57}, {"member": "porous organosilicate glass (SiCOH) with two methyl groups to three Si", "r²SCAN+rVV10": -1.7, "r²SCAN": -1.82, "rev-vdW-DF2": -1.57, "PBE0-D3(BJ)": -1.53}], "agreement": {"margin": 0.1, "all methods": {"on_each_member's_sign": {"agree": 6, "disagree": 0}, "on_each_pair's_order": {"agree": 9, "disagree": 0, "too_close_to_tell": 6}}, "r²SCAN against r²SCAN+rVV10": {"on_each_member's_sign": {"agree": 6, "disagree": 0}, "on_each_pair's_order": {"agree": 9, "disagree": 0, "too_close_to_tell": 6}, "mean_difference": -0.133, "mean_absolute_difference_as_percent_of_the_mean_size": 7.3, "mean_absolute_difference_in_changes_between_members_as_percent_of_their_mean_size": 10.4}, "rev-vdW-DF2 against r²SCAN+rVV10": {"on_each_member's_sign": {"agree": 6, "disagree": 0}, "on_each_pair's_order": {"agree": 9, "disagree": 0, "too_close_to_tell": 6}, "mean_difference": 0.138, "mean_absolute_difference_as_percent_of_the_mean_size": 7.6, "mean_absolute_difference_in_changes_between_members_as_percent_of_their_mean_size": 8.3}, "PBE0-D3(BJ) against r²SCAN+rVV10": {"on_each_member's_sign": {"agree": 6, "disagree": 0}, "on_each_pair's_order": {"agree": 9, "disagree": 0, "too_close_to_tell": 6}, "mean_difference": 0.19, "mean_absolute_difference_as_percent_of_the_mean_size": 10.5, "mean_absolute_difference_in_changes_between_members_as_percent_of_their_mean_size": 17.2}}}, {"quantity": "a typical top over the free gas, in eV", "methods_and_checks": ["Plane-wave PAW DFT in VASP 6.6.1, at Γ, in periodic amorphous cells with no surface, which a learned potential quenched or annealed and DFT relaxed. The learned potential PET-MAD searched the bonds, and r²SCAN+rVV10 repeated a few. The other methods are single points at its structures. A molecule H–Y splits across a bond M–X, to give M–Y and X–H. It reacts, with no second one to help it, and energies have no zero-point term. A top is a path's highest saddle, and its barrier counts from the lowest minimum found before it, inside the film. A lowest value is among the few bonds that DFT repeated, and a typical one is a mean over about three near the potential's median. Energies over the free gas include the strain of making room in a cell of fixed volume, which a surface would spare, and which can outweigh the bonds' own energies in a dense film or for a large molecule. At a metal, Y usually ends among several cations, of which M is only one and needn't be the nearest, so a film's different bonds can give much the same products. In a silicate X may have no second Si, so that the reaction there cuts no bridge between two Si. These reactions missed our thin check against measurements: the lowest energies of reaction were about 1.1 eV (530%) too low, the measured ones lay between our lowest and typical ones, and one of three orders was wrong. In small molecules all four functionals put such tops about 0.2 eV (15%) under CCSD(T)'s, so their agreement doesn't bound the error. A typical value is also unsure by about 0.2 eV (11 to 27%), from the choice of bonds. In films with a metal, a harder search moved values by up to 0.4 eV (about half their size), and a large molecule's typical ones by far more."], "members": [{"member": "hydrogenated amorphous silicon carbide (SiC:H) with 42% H", "note": "It's over 3 bonds.", "r²SCAN+rVV10": 1.58, "r²SCAN": 1.75, "rev-vdW-DF2": 1.55, "PBE0-D3(BJ)": 1.78}, {"member": "hydrogenated amorphous silicon carbonitride (SiCN:H) with 39% H", "note": "It's over 3 bonds.", "r²SCAN+rVV10": 1.41, "r²SCAN": 1.56, "rev-vdW-DF2": 1.43, "PBE0-D3(BJ)": 1.59}, {"member": "organosilicate glass (SiCOH) with one methyl group to each Si", "note": "It's over 3 bonds.", "r²SCAN+rVV10": 1.41, "r²SCAN": 1.54, "rev-vdW-DF2": 1.46, "PBE0-D3(BJ)": 1.61}, {"member": "organosilicate glass (SiCOH) with one methyl group to three Si", "note": "It's over 3 bonds.", "r²SCAN+rVV10": 1.38, "r²SCAN": 1.5, "rev-vdW-DF2": 1.41, "PBE0-D3(BJ)": 1.56}, {"member": "organosilicate glass (SiCOH) with two methyl groups to three Si", "note": "It's over 3 bonds.", "r²SCAN+rVV10": 1.38, "r²SCAN": 1.52, "rev-vdW-DF2": 1.43, "PBE0-D3(BJ)": 1.59}, {"member": "porous organosilicate glass (SiCOH) with two methyl groups to three Si", "note": "It's over 3 bonds.", "r²SCAN+rVV10": 1.41, "r²SCAN": 1.51, "rev-vdW-DF2": 1.45, "PBE0-D3(BJ)": 1.6}], "agreement": {"margin": 0.1, "all methods": {"on_each_member's_sign": {"agree": 6, "disagree": 0}, "on_each_pair's_order": {"agree": 3, "disagree": 0, "too_close_to_tell": 12}}, "r²SCAN against r²SCAN+rVV10": {"on_each_member's_sign": {"agree": 6, "disagree": 0}, "on_each_pair's_order": {"agree": 5, "disagree": 0, "too_close_to_tell": 10}, "mean_difference": 0.135, "mean_absolute_difference_as_percent_of_the_mean_size": 9.5, "mean_absolute_difference_in_changes_between_members_as_percent_of_their_mean_size": null}, "rev-vdW-DF2 against r²SCAN+rVV10": {"on_each_member's_sign": {"agree": 6, "disagree": 0}, "on_each_pair's_order": {"agree": 3, "disagree": 0, "too_close_to_tell": 12}, "mean_difference": 0.0267, "mean_absolute_difference_as_percent_of_the_mean_size": 2.6, "mean_absolute_difference_in_changes_between_members_as_percent_of_their_mean_size": null}, "PBE0-D3(BJ) against r²SCAN+rVV10": {"on_each_member's_sign": {"agree": 6, "disagree": 0}, "on_each_pair's_order": {"agree": 5, "disagree": 0, "too_close_to_tell": 10}, "mean_difference": 0.193, "mean_absolute_difference_as_percent_of_the_mean_size": 13.5, "mean_absolute_difference_in_changes_between_members_as_percent_of_their_mean_size": null}}}, {"quantity": "a typical barrier, in eV", "methods_and_checks": ["Plane-wave PAW DFT in VASP 6.6.1, at Γ, in periodic amorphous cells with no surface, which a learned potential quenched or annealed and DFT relaxed. The learned potential PET-MAD searched the bonds, and r²SCAN+rVV10 repeated a few. The other methods are single points at its structures. A molecule H–Y splits across a bond M–X, to give M–Y and X–H. It reacts, with no second one to help it, and energies have no zero-point term. A top is a path's highest saddle, and its barrier counts from the lowest minimum found before it, inside the film. A lowest value is among the few bonds that DFT repeated, and a typical one is a mean over about three near the potential's median. Energies over the free gas include the strain of making room in a cell of fixed volume, which a surface would spare, and which can outweigh the bonds' own energies in a dense film or for a large molecule. At a metal, Y usually ends among several cations, of which M is only one and needn't be the nearest, so a film's different bonds can give much the same products. In a silicate X may have no second Si, so that the reaction there cuts no bridge between two Si. These reactions missed our thin check against measurements: the lowest energies of reaction were about 1.1 eV (530%) too low, the measured ones lay between our lowest and typical ones, and one of three orders was wrong. In small molecules all four functionals put such tops about 0.2 eV (15%) under CCSD(T)'s, so their agreement doesn't bound the error. A typical value is also unsure by about 0.2 eV (11 to 27%), from the choice of bonds. In films with a metal, a harder search moved values by up to 0.4 eV (about half their size), and a large molecule's typical ones by far more."], "members": [{"member": "hydrogenated amorphous silicon carbide (SiC:H) with 42% H", "note": "It's over 3 bonds.", "r²SCAN+rVV10": 1.7, "r²SCAN": 1.71, "rev-vdW-DF2": 1.53, "PBE0-D3(BJ)": 1.79}, {"member": "hydrogenated amorphous silicon carbonitride (SiCN:H) with 39% H", "note": "It's over 3 bonds.", "r²SCAN+rVV10": 1.86, "r²SCAN": 1.87, "rev-vdW-DF2": 1.8, "PBE0-D3(BJ)": 1.96}, {"member": "organosilicate glass (SiCOH) with one methyl group to each Si", "note": "It's over 3 bonds.", "r²SCAN+rVV10": 1.91, "r²SCAN": 1.92, "rev-vdW-DF2": 1.92, "PBE0-D3(BJ)": 2.03}, {"member": "organosilicate glass (SiCOH) with one methyl group to three Si", "note": "It's over 3 bonds.", "r²SCAN+rVV10": 1.86, "r²SCAN": 1.88, "rev-vdW-DF2": 1.86, "PBE0-D3(BJ)": 2.01}, {"member": "organosilicate glass (SiCOH) with two methyl groups to three Si", "note": "It's over 3 bonds.", "r²SCAN+rVV10": 1.85, "r²SCAN": 1.87, "rev-vdW-DF2": 1.83, "PBE0-D3(BJ)": 1.97}, {"member": "porous organosilicate glass (SiCOH) with two methyl groups to three Si", "note": "It's over 3 bonds.", "r²SCAN+rVV10": 1.83, "r²SCAN": 1.83, "rev-vdW-DF2": 1.81, "PBE0-D3(BJ)": 1.93}], "agreement": {"margin": 0.1, "all methods": {"on_each_member's_sign": {"agree": 6, "disagree": 0}, "on_each_pair's_order": {"agree": 5, "disagree": 0, "too_close_to_tell": 10}}, "r²SCAN against r²SCAN+rVV10": {"on_each_member's_sign": {"agree": 6, "disagree": 0}, "on_each_pair's_order": {"agree": 5, "disagree": 0, "too_close_to_tell": 10}, "mean_difference": 0.0117, "mean_absolute_difference_as_percent_of_the_mean_size": 0.6, "mean_absolute_difference_in_changes_between_members_as_percent_of_their_mean_size": null}, "rev-vdW-DF2 against r²SCAN+rVV10": {"on_each_member's_sign": {"agree": 6, "disagree": 0}, "on_each_pair's_order": {"agree": 5, "disagree": 0, "too_close_to_tell": 10}, "mean_difference": -0.0433, "mean_absolute_difference_as_percent_of_the_mean_size": 2.5, "mean_absolute_difference_in_changes_between_members_as_percent_of_their_mean_size": null}, "PBE0-D3(BJ) against r²SCAN+rVV10": {"on_each_member's_sign": {"agree": 6, "disagree": 0}, "on_each_pair's_order": {"agree": 5, "disagree": 0, "too_close_to_tell": 10}, "mean_difference": 0.113, "mean_absolute_difference_as_percent_of_the_mean_size": 6.2, "mean_absolute_difference_in_changes_between_members_as_percent_of_their_mean_size": null}}}, {"quantity": "a typical energy of reaction, in eV", "methods_and_checks": ["Plane-wave PAW DFT in VASP 6.6.1, at Γ, in periodic amorphous cells with no surface, which a learned potential quenched or annealed and DFT relaxed. The learned potential PET-MAD searched the bonds, and r²SCAN+rVV10 repeated a few. The other methods are single points at its structures. A molecule H–Y splits across a bond M–X, to give M–Y and X–H. It reacts, with no second one to help it, and energies have no zero-point term. A top is a path's highest saddle, and its barrier counts from the lowest minimum found before it, inside the film. A lowest value is among the few bonds that DFT repeated, and a typical one is a mean over about three near the potential's median. Energies over the free gas include the strain of making room in a cell of fixed volume, which a surface would spare, and which can outweigh the bonds' own energies in a dense film or for a large molecule. At a metal, Y usually ends among several cations, of which M is only one and needn't be the nearest, so a film's different bonds can give much the same products. In a silicate X may have no second Si, so that the reaction there cuts no bridge between two Si. These reactions missed our thin check against measurements: the lowest energies of reaction were about 1.1 eV (530%) too low, the measured ones lay between our lowest and typical ones, and one of three orders was wrong. In small molecules all four functionals put such tops about 0.2 eV (15%) under CCSD(T)'s, so their agreement doesn't bound the error. A typical value is also unsure by about 0.2 eV (11 to 27%), from the choice of bonds. In films with a metal, a harder search moved values by up to 0.4 eV (about half their size), and a large molecule's typical ones by far more."], "members": [{"member": "hydrogenated amorphous silicon carbide (SiC:H) with 42% H", "note": "It's over 3 bonds.", "r²SCAN+rVV10": -1.7, "r²SCAN": -1.86, "rev-vdW-DF2": -1.57, "PBE0-D3(BJ)": -1.48}, {"member": "hydrogenated amorphous silicon carbonitride (SiCN:H) with 39% H", "note": "It's over 3 bonds.", "r²SCAN+rVV10": -1.69, "r²SCAN": -1.82, "rev-vdW-DF2": -1.54, "PBE0-D3(BJ)": -1.5}, {"member": "organosilicate glass (SiCOH) with one methyl group to each Si", "note": "It's over 3 bonds.", "r²SCAN+rVV10": -1.6, "r²SCAN": -1.72, "rev-vdW-DF2": -1.46, "PBE0-D3(BJ)": -1.44}, {"member": "organosilicate glass (SiCOH) with one methyl group to three Si", "note": "It's over 3 bonds.", "r²SCAN+rVV10": -1.53, "r²SCAN": -1.62, "rev-vdW-DF2": -1.36, "PBE0-D3(BJ)": -1.36}, {"member": "organosilicate glass (SiCOH) with two methyl groups to three Si", "note": "It's over 3 bonds.", "r²SCAN+rVV10": -1.55, "r²SCAN": -1.67, "rev-vdW-DF2": -1.4, "PBE0-D3(BJ)": -1.4}, {"member": "porous organosilicate glass (SiCOH) with two methyl groups to three Si", "note": "It's over 3 bonds.", "r²SCAN+rVV10": -1.55, "r²SCAN": -1.63, "rev-vdW-DF2": -1.39, "PBE0-D3(BJ)": -1.4}], "agreement": {"margin": 0.1, "all methods": {"on_each_member's_sign": {"agree": 6, "disagree": 0}, "on_each_pair's_order": {"agree": 2, "disagree": 0, "too_close_to_tell": 13}}, "r²SCAN against r²SCAN+rVV10": {"on_each_member's_sign": {"agree": 6, "disagree": 0}, "on_each_pair's_order": {"agree": 6, "disagree": 0, "too_close_to_tell": 9}, "mean_difference": -0.117, "mean_absolute_difference_as_percent_of_the_mean_size": 7.3, "mean_absolute_difference_in_changes_between_members_as_percent_of_their_mean_size": null}, "rev-vdW-DF2 against r²SCAN+rVV10": {"on_each_member's_sign": {"agree": 6, "disagree": 0}, "on_each_pair's_order": {"agree": 6, "disagree": 0, "too_close_to_tell": 9}, "mean_difference": 0.15, "mean_absolute_difference_as_percent_of_the_mean_size": 9.4, "mean_absolute_difference_in_changes_between_members_as_percent_of_their_mean_size": null}, "PBE0-D3(BJ) against r²SCAN+rVV10": {"on_each_member's_sign": {"agree": 6, "disagree": 0}, "on_each_pair's_order": {"agree": 2, "disagree": 0, "too_close_to_tell": 13}, "mean_difference": 0.173, "mean_absolute_difference_as_percent_of_the_mean_size": 10.8, "mean_absolute_difference_in_changes_between_members_as_percent_of_their_mean_size": null}}}]}